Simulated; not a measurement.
{"material": "amorphous SiO₂/largely crystalline HfO₂ with an oxide layer of 50% Ba and 50% La", "family": "dipole layers between amorphous silica and largely crystalline hafnia", "design": {"dopant": "Ba", "codopant": "La", "share": 50}, "added_cations_1e14_per_cm2": {"Ba": 3.63, "La": 3.63}, "method": "Learned potentials made this structure. NEP89 quenched the two films, and PET-MAD relaxed them, and then, with every mass set to 25 u, melted the middle of the stack at 5000 K, held it at 3200 K for 4.5 ps, cooled it to 1400 K in 9 ps and then to 100 K, and relaxed it. r²SCAN at 500 eV (PAW, Γ point, dipole correction) then relaxed it for up to 12 steps, towards 0.12 eV/Å. Atoms tagged 0 stayed where the potentials put them, and those tagged 2 moved as one body. The undoped stacks' and crystalline oxides' values were calculated beforehand in the DFT code, with the same PAW files. A threshold shift is the vacuum step of a blank, which is the same stack with a layer of HfO₂, less this stack's.", "check_against_measurements": "This method missed its check: for six elements, differences between mean shifts were 0.32 V off, where 0.25 was allowed and predicting no change gives 0.44. That supports a large change's direction, and not its size. The other quantities are unchecked. No measured shift was compared for Ba.", "limits": "There is no silicon channel, gate metal or fixed charge, and the layer was put at the interface by hand. The potentials have no explicit long-range electrostatics. PET-MAD's energies favour large dipoles more than r²SCAN's do, so it probably exaggerates differences between layers. The slab's free faces can set its gap. The melt's height is fixed by an assumed volume for each oxide, which the added thickness mostly repeats.", "note": "This is one small glass. Its step scatters from glass to glass by 0.6 to 1.2 V, depending on the layer, so only the mean of many is a prediction. A state's shares are as the DFT code divides it among the atoms, and another division would give other shares.", "zero_of_the_shifts": "The blank only adds HfO₂ to HfO₂, which should shift nothing, yet its vacuum step lies 0.26 ± 0.05 V from that of the stack with no layer, for an unknown cause. So the zero of these shifts is unsure by about that much, and those from the blank were mostly more negative than the measured ones.", "threshold_shift_of_all_cells_V": {"mean": -1.017, "standard_error": 0.071, "cells": 128, "mean_from_the_stack_with_no_layer": -0.752}, "r2SCAN": {"vacuum_step_hafnia_less_silica_eV": -1.155, "slab_gap_eV": 3.173, "highest_filled_state_shares": {"O": 0.93, "Si": 0.07, "Hf": 0.0, "La": 0.0, "Ba": 0.0}, "lowest_empty_state_shares": {"O": 0.53, "Si": 0.01, "Hf": 0.15, "La": 0.18, "Ba": 0.13}, "threshold_shift_V": 0.205, "largest_force_left_eV_per_angstrom": 0.112, "dopants": {"Ba": {"effective_coordination_number": 5.48, "oxygen_bond_angstrom": 2.697, "share_of_its_oxygens_on_Si": 0.58, "share_of_its_oxygens_on_Hf": 0.53}, "La": {"effective_coordination_number": 5.39, "oxygen_bond_angstrom": 2.41, "share_of_its_oxygens_on_Si": 0.09, "share_of_its_oxygens_on_Hf": 0.95}}, "Si_O_Si_bridges": 43, "oxygens_on_one_Si": 9, "O_O_bonds": 0}, "structure_from_the_learned_potentials": {"cell_angstrom": [10.5, 10.5, 30.0], "elements": "O O O O Si O O Si O O O Si O O Si O O Si O O O O O O O O O O Si O Si O Si O O Si O Si O O O O Si O Si O O Si O O Si Si Si O O Si O O O O O Si Si O Si Si O Si Si Si O O O O O O O O O O Hf Hf Hf Hf Hf O Hf O O Hf Hf O O O O O O O O Hf O O O Hf Hf O Hf O O Hf Hf O Hf O O Hf O O O O O O Hf O O Hf Hf Hf O O Hf Hf Hf O Hf O O O O O O O O O La Ba O O La La O O O O Ba O Ba O La Ba O O", "tags": "010000101011000010001100101101100111011101101010101010001111111000110110212121212221211122121222221122121221111222212111122112112111222211111221111111111111111111", "positions_angstrom": [[1.927, 1.31, 7.82], [8.964, 6.195, 11.79], [3.949, 4.829, 6.049], [0.362, 1.265, 5.699], [1.901, 1.433, 6.187], [4.692, 8.739, 5.565], [7.277, 5.105, 10.201], [2.369, 4.428, 6.179], [4.86, 0.267, 14.748], [0.579, 6.617, 7.623], [0.711, 2.811, 12.911], [2.809, 5.337, 12.422], [9.398, 4.539, 7.4], [5.057, 4.369, 8.25], [8.849, 8.543, 6.245], [2.846, 0.21, 5.673], [8.969, 8.78, 12.589], [0.757, 1.27, 8.937], [10.086, 7.746, 5.524], [2.122, 8.178, 6.044], [6.175, 10.463, 12.397], [9.145, 3.577, 11.499], [7.41, 8.107, 5.612], [7.438, 3.297, 8.625], [5.566, 3.12, 10.471], [5.612, 6.641, 6.858], [4.732, 7.895, 9.691], [2.2, 7.991, 10.355], [5.364, 5.053, 6.819], [9.585, 0.942, 12.023], [4.645, 2.964, 11.776], [6.166, 9.104, 7.683], [8.04, 3.655, 7.148], [0.908, 9.55, 12.06], [10.135, 5.16, 9.653], [8.384, 8.923, 9.165], [9.86, 1.13, 8.132], [6.145, 10.114, 13.987], [5.352, 3.179, 13.173], [0.582, 2.276, 10.196], [2.357, 2.89, 5.626], [8.129, 10.389, 9.446], [8.861, 4.938, 10.657], [6.804, 4.389, 6.338], [10.036, 10.079, 12.782], [1.598, 4.3, 7.634], [3.982, 9.222, 11.827], [5.981, 8.136, 6.375], [4.064, 1.404, 11.695], [1.528, 5.65, 5.424], [4.883, 0.025, 11.409], [9.491, 1.085, 6.545], [6.258, 4.044, 9.39], [8.904, 10.156, 6.093], [3.611, 9.394, 7.871], [0.962, 7.053, 6.106], [3.002, 5.107, 14.032], [10.056, 8.269, 10.245], [7.696, 7.877, 10.251], [1.091, 10.289, 9.558], [3.36, 3.966, 11.661], [8.889, 7.76, 11.335], [3.701, 7.86, 10.957], [8.875, 8.168, 7.819], [4.966, 9.235, 8.762], [0.256, 5.11, 8.138], [1.328, 5.736, 12.062], [10.313, 2.38, 11.669], [3.306, 9.262, 6.271], [1.009, 9.046, 10.533], [5.182, 10.444, 9.815], [8.444, 2.309, 6.325], [2.515, 6.565, 24.514], [2.42, 0.306, 20.892], [2.511, 1.316, 24.517], [0.801, 0.307, 18.746], [6.013, 9.005, 24.572], [4.228, 5.207, 18.577], [4.26, 1.355, 22.562], [1.89, 8.042, 15.012], [9.513, 5.194, 23.042], [4.263, 2.608, 24.146], [0.764, 7.857, 24.144], [9.555, 4.244, 18.86], [7.762, 7.858, 24.144], [9.458, 6.935, 19.289], [0.723, 6.365, 20.363], [9.548, 0.169, 20.928], [7.762, 1.358, 22.562], [0.763, 2.607, 24.145], [0.669, 1.416, 20.479], [2.514, 9.006, 24.576], [7.582, 8.47, 20.284], [0.764, 4.079, 22.756], [0.759, 1.356, 22.56], [2.513, 3.757, 24.574], [9.512, 6.562, 24.514], [7.76, 6.607, 22.559], [4.115, 8.279, 19.932], [2.6, 9.479, 19.261], [6.011, 6.564, 24.514], [9.513, 3.753, 24.567], [1.193, 8.235, 20.062], [2.515, 10.444, 23.047], [0.776, 9.352, 15.866], [6.013, 1.315, 24.517], [6.013, 5.194, 23.043], [1.9, 2.568, 19.32], [9.464, 2.591, 20.035], [7.712, 6.478, 20.291], [5.976, 9.238, 19.271], [7.762, 9.331, 22.756], [6.013, 10.444, 23.047], [9.514, 9.002, 24.568], [6.014, 3.756, 24.571], [7.694, 1.367, 20.392], [4.261, 6.605, 22.557], [6.077, 7.041, 19.032], [6.025, 5.378, 20.978], [4.293, 0.093, 18.676], [7.621, 0.185, 18.788], [4.263, 4.078, 22.757], [4.262, 7.856, 24.144], [7.744, 5.006, 18.615], [6.378, 2.561, 19.607], [7.763, 2.608, 24.145], [6.105, 5.634, 17.374], [7.57, 8.526, 15.852], [4.263, 9.329, 22.758], [2.554, 5.544, 20.88], [1.225, 2.091, 17.441], [4.387, 6.282, 20.263], [9.514, 10.444, 23.045], [0.767, 9.33, 22.758], [2.513, 5.193, 23.044], [7.762, 4.08, 22.755], [6.013, 0.154, 20.896], [7.386, 6.558, 16.019], [9.458, 8.766, 16.593], [9.514, 5.201, 20.924], [7.492, 10.427, 14.846], [9.513, 1.312, 24.517], [0.762, 6.605, 22.56], [9.944, 2.982, 17.326], [9.523, 9.152, 19.04], [2.909, 2.156, 14.199], [2.157, 8.705, 17.483], [6.268, 9.068, 17.199], [4.286, 1.996, 20.198], [3.996, 8.821, 15.87], [1.725, 0.622, 16.145], [2.264, 3.386, 16.42], [0.819, 5.228, 18.649], [10.348, 10.218, 14.324], [6.749, 1.755, 16.709], [6.056, 8.472, 14.316], [5.721, 5.536, 13.993], [4.6, 6.643, 16.298], [2.665, 5.529, 16.869], [0.013, 5.094, 13.87], [3.888, 6.538, 11.882], [5.865, 4.04, 16.322]]}, "structure_after_r2SCAN": {"cell_angstrom": [10.5, 10.5, 30.0], "elements": "O O O O Si O O Si O O O Si O O Si O O Si O O O O O O O O O O Si O Si O Si O O Si O Si O O O O Si O Si O O Si O O Si Si Si O O Si O O O O O Si Si O Si Si O Si Si Si O O O O O O O O O O Hf Hf Hf Hf Hf O Hf O O Hf Hf O O O O O O O O Hf O O O Hf Hf O Hf O O Hf Hf O Hf O O Hf O O O O O O Hf O O Hf Hf Hf O O Hf Hf Hf O Hf O O O O O O O O O La Ba O O La La O O O O Ba O Ba O La Ba O O", "tags": "010000101011000010001100101101100111011101101010101010001111111000110110212121212221211122121222221122121221111222212111122112112111222211111221111111111111111111", "positions_angstrom": [[1.927, 1.31, 7.82], [8.947, 6.209, 11.772], [3.949, 4.829, 6.049], [0.362, 1.265, 5.699], [1.901, 1.433, 6.187], [4.692, 8.739, 5.565], [7.276, 5.138, 10.16], [2.369, 4.428, 6.179], [4.812, 0.387, 14.732], [0.579, 6.617, 7.623], [0.662, 2.827, 12.87], [2.753, 5.382, 12.372], [9.398, 4.539, 7.4], [5.057, 4.369, 8.25], [8.849, 8.543, 6.245], [2.846, 0.21, 5.673], [8.928, 8.801, 12.574], [0.757, 1.27, 8.937], [10.086, 7.746, 5.524], [2.122, 8.178, 6.044], [6.124, 10.55, 12.371], [9.113, 3.587, 11.457], [7.41, 8.107, 5.612], [7.438, 3.297, 8.625], [5.57, 3.16, 10.483], [5.612, 6.641, 6.858], [4.725, 7.908, 9.701], [2.178, 8.012, 10.339], [5.364, 5.053, 6.819], [9.55, 0.952, 11.957], [4.605, 3.023, 11.756], [6.166, 9.104, 7.683], [8.04, 3.655, 7.148], [0.869, 9.553, 12.067], [10.133, 5.178, 9.646], [8.368, 8.938, 9.153], [9.86, 1.13, 8.132], [6.088, 10.219, 13.962], [5.28, 3.25, 13.165], [0.577, 2.3, 10.173], [2.357, 2.89, 5.626], [8.105, 10.403, 9.413], [8.851, 4.961, 10.634], [6.804, 4.389, 6.338], [9.988, 10.107, 12.755], [1.598, 4.3, 7.634], [3.94, 9.284, 11.795], [5.981, 8.136, 6.375], [4.016, 1.466, 11.65], [1.528, 5.65, 5.424], [4.84, 0.089, 11.374], [9.491, 1.085, 6.545], [6.261, 4.055, 9.384], [8.904, 10.156, 6.093], [3.611, 9.394, 7.871], [0.962, 7.053, 6.106], [2.894, 5.136, 13.985], [10.033, 8.287, 10.241], [7.673, 7.899, 10.241], [1.082, 10.298, 9.564], [3.325, 4.028, 11.609], [8.866, 7.775, 11.325], [3.673, 7.906, 10.95], [8.875, 8.168, 7.819], [4.966, 9.235, 8.762], [0.256, 5.11, 8.138], [1.276, 5.768, 11.989], [10.275, 2.389, 11.623], [3.306, 9.262, 6.271], [0.984, 9.058, 10.538], [5.159, 10.469, 9.788], [8.444, 2.309, 6.325], [2.424, 6.661, 24.49], [2.332, 0.393, 20.87], [2.42, 1.412, 24.493], [0.721, 0.407, 18.718], [5.922, 9.101, 24.548], [4.146, 5.334, 18.545], [4.169, 1.451, 22.538], [1.84, 8.163, 14.979], [9.423, 5.29, 23.018], [4.172, 2.705, 24.123], [0.674, 7.953, 24.12], [9.466, 4.343, 18.844], [7.671, 7.954, 24.12], [9.378, 7.037, 19.289], [0.643, 6.455, 20.35], [9.461, 0.267, 20.903], [7.672, 1.454, 22.538], [0.673, 2.703, 24.121], [0.571, 1.511, 20.456], [2.423, 9.102, 24.552], [7.499, 8.566, 20.27], [0.674, 4.175, 22.732], [0.668, 1.453, 22.536], [2.423, 3.853, 24.55], [9.421, 6.658, 24.49], [7.67, 6.704, 22.536], [4.032, 8.384, 19.905], [2.512, 9.573, 19.242], [5.921, 6.66, 24.49], [9.423, 3.849, 24.544], [1.124, 8.319, 20.03], [2.425, 10.54, 23.024], [0.713, 9.447, 15.845], [5.922, 1.412, 24.493], [5.922, 5.29, 23.019], [1.824, 2.653, 19.306], [9.373, 2.685, 20.02], [7.628, 6.581, 20.275], [5.899, 9.331, 19.244], [7.672, 9.427, 22.732], [5.922, 10.54, 23.023], [9.423, 9.098, 24.544], [5.923, 3.852, 24.547], [7.61, 1.462, 20.369], [4.17, 6.702, 22.533], [5.997, 7.152, 19.016], [5.93, 5.481, 20.953], [4.213, 0.182, 18.616], [7.538, 0.285, 18.766], [4.172, 4.175, 22.733], [4.172, 7.952, 24.12], [7.667, 5.121, 18.589], [6.292, 2.648, 19.578], [7.673, 2.705, 24.121], [6.028, 5.744, 17.359], [7.508, 8.637, 15.812], [4.172, 9.425, 22.734], [2.471, 5.634, 20.86], [1.155, 2.184, 17.418], [4.298, 6.386, 20.242], [9.424, 10.54, 23.021], [0.676, 9.426, 22.734], [2.423, 5.29, 23.02], [7.672, 4.176, 22.731], [5.926, 0.252, 20.87], [7.296, 6.677, 15.989], [9.384, 8.878, 16.579], [9.434, 5.278, 20.895], [7.435, 10.537, 14.812], [9.423, 1.408, 24.493], [0.671, 6.701, 22.536], [9.876, 3.069, 17.327], [9.438, 9.254, 19.006], [2.854, 2.229, 14.174], [2.073, 8.803, 17.459], [6.223, 9.165, 17.177], [4.197, 2.068, 20.182], [3.933, 8.95, 15.874], [1.662, 0.717, 16.114], [2.178, 3.478, 16.389], [0.733, 5.329, 18.623], [10.273, 10.289, 14.295], [6.542, 1.794, 16.713], [5.984, 8.585, 14.291], [5.624, 5.637, 14.005], [4.51, 6.749, 16.264], [2.564, 5.64, 16.834], [-0.002, 5.074, 13.819], [3.842, 6.596, 11.894], [5.803, 4.154, 16.307]]}, "run_times": ["melt and quench of 2 cells with the learned potential PET-MAD, 64 runs (162 atoms): 1,986 to 5,332 s each on 4 vCPUs (AMD EPYC, Intel Xeon).", "r²SCAN relaxation, 128 runs (162 atoms): 138 to 1,000 s each on 16 vCPUs (AMD EPYC, Intel Xeon).", "HSE06 single point, 4 runs (162 atoms): 457 to 751 s each on 16 vCPUs (AMD EPYC)."]}